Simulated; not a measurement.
{"formula": "TiTaNi3", "space_group": "C2/m", "property": "orbital make-up of the electronic states", "method": {"name": "r²SCAN, with Löwdin's projections of the states", "program": "our DFT code", "known_error": "In our tests on 61 crystals, our DFT code and VASP agreed within 0.05 eV on a centre and 1 point on a share nine times in ten, but another choice of orbitals often changes a share by 10 to 60% of itself, and typically moves a centre by 0.1 eV, or by 0.3 for an early metal's d and 0.7 for a metal's p."}, "notes": ["Our DFT code projects the states on free atoms' orbitals, made orthogonal by Löwdin's method, and our own script averages over energy, so counts and shares are approximate.", "A shell's centre is the mean energy of the middle 80% of its filled states, over all its element's atoms, and its marks are the means around their 10% and 90% points. Its count includes its share of the bonds, so a formally empty shell has one too.", "Energies are from the Fermi level, and states are counted down to −12 eV, or −17 for Ti 3d and Ta 5d. A shell may have gaps between its marks, so its centre is a mean and needn't be a level. Weight in a distant band can pull a mark far out, and the centre too.", "Densities of states are of both spins, and are converged to about 5%, except beside narrow peaks and in dips. Those at the Fermi level are averaged over about 0.1 eV, so beside a steep edge they take in its tail.", "The rest of the states lies in shells that aren't named, such as most elements' outer s, or in no orbital, as between the atoms. Most metals' empty p shells aren't projected on, so their neighbours' counts and shares take in part of that weight.", "These states are calculated without spin–orbit coupling, which would split Ta 5d."], "caution": "The crystal's structure or ground state is in some doubt; see the notes after the results.", "values": {"filled_shells": {"Ti 3d": {"electrons_per_atom": 2.9, "centre_eV": -2.53, "lower_mark_eV": -4.7, "upper_mark_eV": -0.6}, "Ta 5d": {"electrons_per_atom": 4.2, "centre_eV": -3.05, "lower_mark_eV": -4.9, "upper_mark_eV": -0.8}, "Ni 3d": {"electrons_per_atom": 8.8, "centre_eV": -2.55, "lower_mark_eV": -4.0, "upper_mark_eV": -1.3}}, "states_at_the_fermi_level_per_eV_per_atom": 0.53, "mean_states_per_eV_per_atom_in_ranges_from_the_fermi_level": {"−1.5 to 0 eV": 0.94, "−0.3 to 0 eV": 0.41, "0 to 0.3 eV": 0.83, "0 to 1.5 eV": 0.87}, "shares_at_the_fermi_level_percent": {"Ni 3d": 38, "Ti 3d": 24, "Ta 5d": 21, "the rest": 17}, "states_at_the_fermi_level_per_eV_per_atom_of_its_element": {"Ti 3d": 0.64, "Ta 5d": 0.57, "Ni 3d": 0.33}}, "structure": {"cell": {"a": 13.46, "b": 4.4, "c": 4.439, "beta": 91.14}, "sites": [["Ti", "4i", 0.137, 0, 0.2488], ["Ta", "4i", 0.3567, 0, 0.2361], ["Ni", "4i", 0.0517, 0, 0.7461], ["Ni", "4i", 0.2513, 0, 0.7096], ["Ni", "4i", 0.4507, 0, 0.7431]], "relaxed_in": "r²SCAN", "starting_structure": "a calculated one from the Alexandria database"}, "ground_state": {"method": "r²SCAN", "program": "our DFT code", "energy_above_hull_meV_per_atom": 77, "magnetic_order": "antiferromagnetic"}, "notes_on_the_results": {"notes": ["Within 1.5 eV of the Fermi level the density of states, per eV and atom and averaged over about 0.1 eV, is highest (2.51) at −1.45 eV. Within 1.5 eV of the Fermi level it is lowest (0.38) at −0.15 eV.", "The remaining notes are on the crystal's structure and ground state.", "Only some starts reach its moments, and DFT often gives such a metal moments that the real one lacks, so this one's may not be real."]}, "run_times": {"this_property": ["Our DFT code, r²SCAN single point with density of states (10 atoms, 648 k-points, 3,840-point k-mesh for the density of states, spin-polarised): 9.0 min on 16 vCPUs (Intel Xeon)."]}}